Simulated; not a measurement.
{"formula": "Tl2PdF6", "space_group": "P-3m1", "property": "band gap", "method": {"name": "HSE06, without phonons or spin–orbit coupling, but for the values that name the coupling", "program": "dft", "known_error": "We have no test on such crystals, and in our tests on nine compounds of Pd, Pt or Ir without moments, none an oxide, fluoride or chloride, HSE06 missed the measured gap by 0.3 eV on average, either way."}, "notes": ["If this gap lies between the filled and the empty d levels of Pd, excitations within that shell can absorb light far below it.", "HSE06's band edges were sought on its k-mesh, at points where the ground state's bands lie at or near their edges, and where its own levels pointed to a narrower gap. So a place that symmetry doesn't fix is usually taken from those bands, and is only rough.", "The change that spin–orbit coupling makes to the gap is from HSE06 made self-consistent with it.", "In our tests on five halides of Tl or Pb, HSE06's gap with the coupling was 0.4 to 1.0 eV narrower than the measured one.", "Coordinates of k are in the reciprocal axes of the conventional cell."], "values": {"band_gap_eV": 3.07, "gap_type": "indirect", "valence_top_at": "near k = (0.47, 0, 0.27)", "conduction_bottom_at": "L", "least_direct_gap_eV": 3.13, "least_direct_gap_at": "near k = (0.5, 0, 0.33)", "band_gap_with_spin_orbit_eV": 3.06, "least_direct_gap_with_spin_orbit_eV": 3.13}, "structure": {"cell": {"a": 5.898, "c": 4.752}, "sites": [["Tl", "2d", "1/3", "2/3", 0.3003], ["Pd", "1a", 0, 0, 0], ["F", "6i", 0.1576, 0.8424, 0.7776]], "relaxed_in": "r²SCAN", "starting_structure": "a calculated one from the Open Quantum Materials Database"}, "ground_state": {"method": "r²SCAN", "program": "dft", "energy_above_hull_meV_per_atom": 15, "band_gap_eV": 2.06, "band_gap_with_spin_orbit_eV": 2.04, "magnetic_order": "none"}, "run_times": {"this_property": ["HSE06 single point with band energies, 2 runs (9 atoms): 8 s (36 k-points, bands at 4 k-points) and 24 s (80 k-points, bands at 6 k-points) on 16 vCPUs.", "HSE06+SOC single point with band energies (9 atoms, 36 k-points, bands at 4 k-points): 67 s on 16 vCPUs (Intel Xeon).", "Together these used 26 vCPU-minutes."]}}